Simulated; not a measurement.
{"formula": "BiTaO4", "space_group": "Pnna", "property": "point defect", "of": {"defect": "Bi vacancy"}, "method": {"name": "HSE06 supercell at one k-point, with the atoms held where r²SCAN left them after a search in PBEsol, and corrected for its size", "program": "VASP 6.6.1, with our DFT code for the band gap and the permittivities, and pydefect 0.10.1 for the correction", "known_error": "This sort of defect wasn't checked systematically, but donors' levels deeper than 0.1 eV were 0.3 eV from measured ones on average, and anion vacancies' 0.5 eV."}, "notes": ["Charges from +3 to −3 were calculated, in a supercell of 96 atoms whose images lie 11.3 Å apart. There, at one mean-value k-point, away from Γ, VASP relaxed 47 defect structures with PBEsol, and then, with r²SCAN, the best at each charge that the defect held. A relaxation stops, often at its first step in the second functional, once it is predicted to gain under 4 meV more in the first or 8 meV in the second, and that gain is counted. One that runs out of steps may have up to 50 meV left. The size correction (after Kumagai and Oba) uses a static permittivity of 30 to 112 by axis.", "At a charge of −1 or above, the vacancy's holes can bond the anions around it in many ways. So further starting structures brought those anions together, or moved one towards the empty site. The most promising new structures, if any, were also relaxed in r²SCAN, and count where it finds them clearly lower. A still lower one isn't ruled out.", "Each charge's spin was chosen at a k-point that splits degenerate levels, and in PBEsol unless another came close there, so a higher one may be the true one. Only the nearest neighbours are listed, so longer bonds may be left out.", "The remaining notes are on the crystal's structure and ground state.", "With spin–orbit coupling a gap in r²SCAN is usually too narrow, so it needn't be nearer the real one than the gap without."], "caution": "Some of these results are doubtful; see the notes after them.", "structure": {"cell": {"a": 5.66, "b": 11.801, "c": 4.985}, "sites": [["Bi", "4c", 0.25, 0, 0.2209], ["Ta", "4d", 0.6361, 0.25, 0.25], ["O", "8e", 0.0849, 0.0977, 0.9123], ["O", "8e", 0.1435, 0.6959, 0.0058]], "relaxed_in": "r²SCAN", "starting_structure": "a measured one from the Crystallography Open Database"}, "values": {"host_band_gap_eV": 4.45, "stable_charges": [3, 2, 1, -3], "transition_levels": [{"charges": "+3/+2", "above_valence_band_eV": 0.46, "below_conduction_band_eV": 3.99}, {"charges": "+2/+1", "above_valence_band_eV": 0.96, "below_conduction_band_eV": 3.49}, {"charges": "+1/-3", "above_valence_band_eV": 1.21, "below_conduction_band_eV": 3.24}]}, "ground_state": {"method": "r²SCAN", "program": "our DFT code", "energy_above_hull_meV_per_atom": 0, "magnetic_order": "none"}, "notes_on_the_results": {"notes": ["VASP then ran HSE06 on eight of the defect's structures and on the perfect cell, with the atoms held. Those are the states that were stable in r²SCAN or might become so, and the hybrid hasn't tested any other charge. The valence-band top is the perfect cell's highest level, moved by r²SCAN's step from its k-point to the true top, and the gap of 4.5 eV is HSE06's by our DFT code. These values leave out spin–orbit coupling, which narrows the ground state's gap by 0.27 eV.", "A hybrid can put a charge's structures and spins in another order than r²SCAN does, and tends to favour bonds between anions. So any other one that r²SCAN had relaxed was to be repeated too, if by r²SCAN's differences of energy it would come within 0.2 eV of being stable in HSE06, or within 0.8 eV where it has more such bonds than r²SCAN's choice. That added three runs, at a charge of +2 and +1. For the charge of +2, another structure lies 0.02 eV below the first one that HSE06 ran, and takes its place. r²SCAN had put it about as low as its own choice.", "As the Fermi level rises through the gap, the defect's charge goes from +3 to +2, then +1, then −3. (+3/+2) lies 0.46 eV above the valence-band top and 3.99 eV below the conduction-band bottom. (+2/+1) lies 0.96 eV above the valence-band top and 3.49 eV below the conduction-band bottom. (+1/−3) lies 1.21 eV above the valence-band top and 3.24 eV below the conduction-band bottom. It takes more than one electron at once (negative U), and there the charge 0 lies 0.11 eV higher, −1 lies 0.51 eV higher and −2 lies 0.55 eV higher.", "Counting from the valence-band top, the study from r²SCAN's energies, in the same gap, has (+3/+2) at 0.40 eV; (+2/+1) at 0.92 eV; (+1/−3) at 1.18 eV.", "At a charge of −3, its 4 nearest O (at first 2.14 to 2.32 Å away) move about 0.1 Å outwards. At a charge of +1, with two unpaired electrons and 92% of the atoms' spin on two O, one O atom nearby moves 1.5 Å, and then has 1 O at 1.23 Å. At a charge of +2, with one unpaired electron and 89% of the atoms' spin on three O, one O atom nearby moves 1.9 Å, and then has 2 O at 1.36 Å. At a charge of +3, one O atom nearby moves 2.3 Å, into the empty site, and then has 2 O at 1.36 to 1.46 Å, while one other O atom moves 1.6 Å towards the site, and 4 atoms have between them formed 3 O–O bonds of 1.36 to 1.56 Å.", "At a charge of 0, HSE06 leaves a force of 1.8 eV/Å, net of any in the perfect cell, on an atom of a localised state that misses being stable by 0.11 eV, so that state might gain up to some tenths of an eV by relaxing.", "In the study in r²SCAN, the last hole at a charge of +3 is bound hardly more deeply, if at all, than one that traps itself in the perfect crystal, which gains 0.42 eV with its self-interaction avoided. So it may belong or pass to the host, and that charge may not be stable. In such a compound of Bi and Ta, HSE06's gap may be too wide as well as too narrow, and the levels' depths err with it.", "The remaining notes are on the crystal's structure and ground state.", "Without spin–orbit coupling, a wide gap in r²SCAN of an oxide of Bi is typically within about 10% of the measured edge of absorption."]}, "run_times": {"this_property": ["Our DFT code, r²SCAN single point (24 atoms, 24 k-points): 12 s on 4 vCPUs (AMD EPYC).", "Our DFT code, HSE06 single point with band energies (24 atoms, 18 k-points, bands at 3 k-points): 68 s on 16 vCPUs (AMD EPYC).", "Our DFT code, r²SCAN single point with band energies (24 atoms, 64 k-points, bands at 4 k-points): 22 s on 4 vCPUs (AMD EPYC).", "Our DFT code, r²SCAN DFPT Γ-point phonons, permittivity and Born charges with their ground state (24 atoms, 24 k-points, further k-points of its own for the field's response): 68 s on 16 vCPUs (AMD EPYC).", "Our DFT code, r²SCAN DFPT Γ-point phonons with their ground state (24 atoms, 120 k-points): 2.3 min on 16 vCPUs (AMD EPYC).", "pydefect, finite-size charge corrections, 69 runs: 2 to 4 s each on 4 vCPUs, summing to 3.5 min.", "Its runs, timed or not, include those on the perfect crystal, and the semilocal search for the defect's structures."]}}